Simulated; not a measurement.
{"formula": "ZnRu2O6", "space_group": "P321", "property": "lattice thermal conductivity", "of": {"temperature_K": 300}, "method": {"name": "the phonons' Boltzmann equation with three-phonon, four-phonon and isotope scattering but none by electrons or spins, and wave-like tunnelling between branches, on forces from r²SCAN", "program": "The DFT code, phono3py 4.13 and FourPhonon 1.3, with our own scripts for the force constants", "known_error": "In our test on six metals, against the lattice's part in published calculations that have the electrons' scattering, three came within 15% and three were about 2 to 4 times too high, and four carbides and nitrides that we checked for their high values were 4 to 9 times too high."}, "notes": ["The conductivity is a mean over directions, for the perfect lattice as it is at 0 K, whether or not that survives to this temperature.", "The force constants were fitted to the forces in 52 randomly displaced supercells, without the long-range forces of Born charges, which need a gap.", "The forces are those of the ferrimagnetic state that was calculated, at 0 K. Heat that the spins carry is left out, and so is their scattering of phonons. That scattering would lower the lattice's part, above all where the spins are disordered.", "In r²SCAN the crystal has no gap, or one of under 0.1 eV. Heat that electrons carry, which is most of a good metal's, is left out, and so is their scattering of phonons. In our test, InAs, InSb and black phosphorus, whose calculated gaps are under 0.1 eV, came within 13% of their measured conductivities. Cu, TiC and θ-TaN came within 15% of the lattice's part in published calculations that have that scattering, but W was 4 times as high. Al was about 2 to 3.5 times as high as published even without it. TiN, HfN, TaC and NbC, which were checked for their high values, were 4 to 9 times as high as published lattice parts.", "The strongest bonds set the cubic forces' share, which says little of a loosely held atom.", "The carriers' medians are weighted by the heat that each mode carries, and that of the free path needn't be the product of the other two. These medians follow whichever modes still carry the heat, so more scattering can raise them.", "Branches are counted from the lowest at each wavevector.", "The phonons' mesh has 225 wavevectors, and a listed mode's share of the heat is that of all its equivalent wavevectors together. The modes nearest Γ also stand for the longer waves that the mesh misses, so their shares, and those of the lowest frequencies, depend on the mesh.", "Tunnelling between branches is in the conductivity, and is left out of the shares of the heat and of the medians.", "The crystal is taken as perfectly ordered, and any mixing of its elements on one kind of site, as in a solid solution, would usually lower the conductivity, and greatly if their masses differ widely.", "An element's sites are numbered in the order in which the structure lists them.", "The heat capacity and the diffusivity too are the vibrations' alone.", "The supercells' electrons are smeared by 0.2 eV, which weakens any anomaly that comes from the Fermi surface.", "Wavevectors q are in the reciprocal axes of the conventional cell.", "The remaining notes are on the crystal's structure and ground state.", "Without a U, r²SCAN can turn an insulating oxide or halide with moments into a metal.", "r²SCAN can give a metal moments that are too large, or that the real one lacks, and can choose the wrong order."], "caution": "The crystal's structure or ground state is in some doubt; see the notes after the results.", "values": {"conductivity_W_per_m_K": 11, "conductivity_by_axis_W_per_m_K": {"a": 10, "b": 10, "c": 12}, "isotopically_pure_conductivity_W_per_m_K": 11, "conductivity_in_100_nm_grains_W_per_m_K": 5.7, "conductivity_by_axis_within_one_100_nm_grain_W_per_m_K": {"a": 5.2, "b": 5.2, "c": 6.9}, "frequency_below_which_heat_is_carried_in_100_nm_grains_cm-1": {"50%": 93, "90%": 237}, "percent_of_heat_by_the_lowest_three_branches_in_100_nm_grains": 64, "lattice_thermal_diffusivity_mm2_per_s": 3.5, "isochoric_heat_capacity_MJ_per_m3_K": 3.07, "heat_carriers": {"median_free_path_nm": 82, "median_speed_km_per_s": 3.8, "median_lifetime_ps": 22, "percent_of_heat_capacity_that_carries_half_the_heat": 0.39}, "frequency_below_which_heat_is_carried_cm-1": {"50%": 66, "90%": 171}, "percent_of_heat_by_frequency_cm-1": {"0 to 50": 27, "50 to 75": 37, "75 to 100": 15, "100 to 125": 6, "125 to 150": 4, "150 to 175": 2, "175 to 200": 2, "200 to 225": 2, "225 to 250": 1, "over 250": 5}, "percent_of_heat_by_branch": {"1": 36, "2": 20, "3": 25, "4": 3, "5": 2, "6": 1, "7 to 81": 14}, "modes_that_carry_the_most_heat": [{"branch": 3, "at": "q = (1/5, 0, 0)", "equivalent_wavevectors": 6, "frequency_cm-1": 66, "speed_km_per_s": 7.2, "lifetime_ps": 29, "percent_of_heat": 10.9}, {"branch": 1, "at": "q = (1/5, 0, 0)", "equivalent_wavevectors": 6, "frequency_cm-1": 35, "speed_km_per_s": 3.8, "lifetime_ps": 71, "percent_of_heat": 7.5}, {"branch": 1, "at": "q = (0, 1/5, 1/9)", "equivalent_wavevectors": 6, "frequency_cm-1": 41, "speed_km_per_s": 3.3, "lifetime_ps": 89, "percent_of_heat": 6.2}, {"branch": 3, "at": "q = (0, 0, 1/9)", "equivalent_wavevectors": 2, "frequency_cm-1": 55, "speed_km_per_s": 6.2, "lifetime_ps": 60, "percent_of_heat": 6.0}, {"branch": 1, "at": "q = (1/5, 0, 1/9)", "equivalent_wavevectors": 6, "frequency_cm-1": 42, "speed_km_per_s": 3.3, "lifetime_ps": 84, "percent_of_heat": 5.7}, {"branch": 2, "at": "q = (1/5, 0, 0)", "equivalent_wavevectors": 6, "frequency_cm-1": 43, "speed_km_per_s": 4.6, "lifetime_ps": 28, "percent_of_heat": 4.3}, {"branch": 3, "at": "q = (1/5, 0, 1/9)", "equivalent_wavevectors": 6, "frequency_cm-1": 94, "speed_km_per_s": 6.8, "lifetime_ps": 11, "percent_of_heat": 3.2}, {"branch": 2, "at": "q = (0, 1/5, 1/9)", "equivalent_wavevectors": 6, "frequency_cm-1": 54, "speed_km_per_s": 4.2, "lifetime_ps": 25, "percent_of_heat": 2.9}], "heat_capacity_weighted_anharmonic_linewidth_percent_of_frequency": 1.6, "cubic_forces_at_classical_thermal_displacements_percent_of_harmonic": 15, "four_phonon_percent_of_heat_carrying_phonons_scattering": 3, "tunnelling_percent_of_conductivity": 7}, "structure": {"cell": {"a": 8.578, "c": 4.321}, "sites": [["Zn", "1a", 0, 0, 0], ["Zn", "2d", "1/3", "2/3", 0.4996], ["Ru", "3e", 0.654, 0, 0], ["Ru", "3f", 0.3202, 0, 0.5], ["O", "6g", 0.1023, 0.5439, 0.7496], ["O", "6g", 0.1105, 0.8797, 0.7548], ["O", "6g", 0.2155, 0.7805, 0.254]], "relaxed_in": "r²SCAN", "starting_structure": "a calculated one from the Alexandria database"}, "ground_state": {"method": "r²SCAN", "program": "dft", "energy_above_hull_meV_per_atom": 45, "magnetic_order": "ferrimagnetic"}, "notes_on_the_results": {"notes": ["The conductivity would be 3% higher without four-phonon scattering, and unchanged in the relaxation-time approximation.", "Our own correction for the longest sound waves, which phono3py's mesh samples poorly, gives 20% of the conductivity.", "The grains' walls are taken to scatter every phonon. The conductivity in grains includes 0.77 W/(m K) of tunnelling, which was calculated again with the walls' scattering added to the modes' widths. The values by axis within one grain include tunnelling.", "Tunnelling isn't calculated again for the mean values without four-phonon scattering and with one isotope of each element, but is held at 0.77 W/(m K).", "By the fitted force constants, the lowest optical mode at Γ is 111 cm⁻¹, moving the atoms mostly along c, with 84% of its kinetic energy on Zn (54% on Zn2 and 31% on Zn1) and 11% on Ru; and the lowest mode of the waves that double the cell, at M, is 83 cm⁻¹, moving the atoms mostly perpendicular to c, with 54% of its kinetic energy on Ru (28% on Ru2 and 26% on Ru1), 23% on O (11% on O2) and 23% on Zn (14% on Zn1). A mode can be low because its atoms are heavy, so these shares needn't show which atom is held most loosely.", "A separate calculation of its harmonic spectrum, by frozen waves, found no imaginary mode at its own wavevectors.", "The remaining notes are on the crystal's structure and ground state.", "The crystal lies 45 meV per atom above another structure of this formula, one built by analogy with a form of MgRu₂O₆, in space group P4_2/mnm.", "Its opposed Ru moments are equal, as in an antiferromagnet, and it counts as ferrimagnetic only because no symmetry relates their sites.", "The ground state leaves out spin–orbit coupling, which is strong on Ru, and can change or remove the moments, and with them the order and any gap."]}, "run_times": {"this_property": ["Drawing of randomly displaced supercells: 3 s on 4 vCPUs (AMD EPYC).", "r²SCAN single point, 56 runs (spin-polarised): from 52 s (81 atoms, 18 k-points) to 5.7 min (135 atoms, 32 k-points) on 16 vCPUs (AMD EPYC), summing to 2.0 h.", "phono3py and FourPhonon, phonon Boltzmann transport with three-phonon scattering and randomly sampled four-phonon processes, after a fit of force constants to given forces (27 atoms, 225 three-phonon q-points): 4.2 min on 16 vCPUs (AMD EPYC).", "Together these used 34 vCPU-hours."]}}